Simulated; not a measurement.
{"conductor": "Mo (bcc)", "boundary": "Σ99 (7 7 10)[1-10] symmetric tilt boundary", "disorientation_deg": 62.6, "series": ["The resistance of grain boundaries in Mo (bcc): symmetric tilt about [1-10]", "The resistance of the Σ99 (7 7 10)[1-10] symmetric tilt boundary in cubic conductors"], "method": "Landauer transmission at zero bias between two semi-infinite perfect crystals, from plane-wave PAW DFT in our DFT code, in r²SCAN, PBEsol and LAK (the meta-GGA of Lebeda, Aschebrock and Kümmel), all on one structure. The junction's potential comes from a slab of 244 atoms, with about 15 Å or more of each crystal, k-points that span 38 Å or more, a Gaussian smearing of 0.1 eV and no search for lower electronic states. The program then solved that slab again with Fermi–Dirac occupations at 300 K, on k-points that it chose for an error of 1% in the resistance (55 inequivalent ones in r²SCAN, where the table of runs counts the first run's). Each crystal's potential comes from a bulk run of its own. The plane waves fade out smoothly around 450 eV in r²SCAN, 300 eV in PBEsol and 570 eV in LAK. The conductance per area, G, is averaged over the electrons' energies at 300 K, with the atoms at rest, and is summed over 289 inequivalent k-points in r²SCAN, which the program refined. With G₁ and G₂ the perfect crystals' ballistic conductances, the specific resistance is 1/G − (1/G₁ + 1/G₂)/2, a formula that takes the arriving electrons' directions to be randomised. 1 fΩ m² is 10⁻¹⁵ Ω m².", "structure_found_by": "The clean boundary is flat, ordered and at 0 K. 2,100 trials on interatomic potentials, ranked by the learned potential PET-MAD, proposed its forms. r²SCAN relaxed the best in a periodic bicrystal, whose boundaries are about 13 Å apart, and this is the lowest that ended soundly, or the simplest that ties with it. It was then set between two perfect crystals at r²SCAN's lattice, which were held at the offset of that bicrystal's grains, and r²SCAN relaxed the 25 Å between them again, in a slab with about 7 Å or more of each.", "tests": "On 15 ordered grain boundaries in 11 conductors, 25 Å of each crystal in the slab changed the resistance by at most 0.5%. Relaxing a region about 10 Å thicker around each of those boundaries changed its resistance by at most 2%. As a second code, SIESTA with TBtrans repeated 200 of our smaller ordered boundaries in PBEsol, on the same structures and by the same formula. Of those, 95 had a guest, and 183 were drawn at random. It gave no result on 2 more. Our DFT code's whole resistance differed from SIESTA's by a median 1.3%, and by at most 20%.", "lab_check": "This method missed its lab check. As a share of what measured polycrystals show for each boundary crossed, which is itself uncertain by up to twofold, the median resistance of clean coincidence boundaries was about 90% in Al, 20% in Cu and 20% in Ni. Against less certain measurements it was about 50% in Au and 80% in Mo. Aluminium's coherent twin resisted 9 times as much as in its one measurement, in each of two programs. Earlier studies by this method missed too, as real boundaries in bulk metals resisted more than the calculated ones.", "doubts": ["Some of these results are doubtful; see the notes after them."], "results": {"r²SCAN": {"specific_resistance_fOhm_m2": 0.75, "conductance_per_fOhm_m2": 0.6331, "perfect_crystal's_ballistic_conductance_per_fOhm_m2": 1.21, "percent_of_channels_reflected": 47.5, "program's_estimate_of_the_k_sum's_error_in_the_conductance_percent": 0.8}, "PBEsol": {"specific_resistance_fOhm_m2": 0.724, "conductance_per_fOhm_m2": 0.6553, "perfect_crystal's_ballistic_conductance_per_fOhm_m2": 1.25, "percent_of_channels_reflected": 47.4, "program's_estimate_of_the_k_sum's_error_in_the_conductance_percent": 0.8}, "LAK": {"specific_resistance_fOhm_m2": 0.782, "conductance_per_fOhm_m2": 0.6075, "perfect_crystal's_ballistic_conductance_per_fOhm_m2": 1.16, "percent_of_channels_reflected": 47.5, "program's_estimate_of_the_k_sum's_error_in_the_conductance_percent": 0.7}}, "range_across_methods_as_percent_of_their_mean": 7.8, "resistivity_that_one_such_boundary_across_a_line_every_10_nm_would_add_uOhm_cm": {"r²SCAN": 7.5, "PBEsol": 7.24, "LAK": 7.82}, "copper_calculated_likewise": {"boundary": "Σ5 (210)[001] symmetric tilt boundary", "specific_resistance_fOhm_m2": {"r²SCAN": 0.142, "PBEsol": 0.14, "LAK": 0.146}, "this_boundary's_over_that": {"r²SCAN": 5.3, "PBEsol": 5.2, "LAK": 5.4}}, "the_boundary": {"about": "In r²SCAN, for the clean boundary in the periodic bicrystal. A bond joins atoms within 3.8 Å. An atom is disturbed if its neighbours lie, as a root mean square, over a tenth of the shortest bond from their places in either grain.", "lattice_constants_A": [3.151, 3.151, 3.151], "energy_J_m2": 1.952, "excess_volume_A3_per_A2": 0.2, "repeat's_area_A2": 69.8, "the_boundary's_plane_is": "a glide plane", "disturbed_atoms_per_nm2": 34.4, "net_bonds_missing_per_nm2": 14.3, "shortest_distances_A": {"bicrystal": {"Mo–Mo": 2.42}, "bulk": {"Mo–Mo": 2.73}}}, "its_electrons": {"method": "r²SCAN", "percent_reflected_at_0.15_eV_below_the_Fermi_level_at_it_and_0.15_eV_above": [46, 47, 50], "least_and_most_Bader_charge_e": {"between_the_crystals": {"Mo": [-0.19, 0.11]}, "in_the_lower_crystal": {"Mo": 0.0}}}, "structure": {"repeat_in_the_plane_A": [[4.4559, 0.0, 0.0], [0.0, 15.6749, 0.0]], "lower_crystal": {"fills_the_heights_below_A": 0.321, "vectors_A": [[-4.4559, 0.0, 0.0], [0.0, -15.6749, 0.0], [2.2279, -6.4916, 0.2239]], "atoms_A": [["Mo", 1.114, 15.002, 6.255]]}, "atoms_between_A": [["Mo", 1.114, 11.362, 0.442], ["Mo", 3.342, 4.879, 0.662], ["Mo", 1.114, 14.05, 0.885], ["Mo", 3.342, 7.563, 1.115], ["Mo", 1.114, 1.066, 1.329], ["Mo", 3.342, 10.245, 1.553], ["Mo", 1.114, 3.76, 1.77], ["Mo", 3.342, 12.931, 2.0], ["Mo", 1.114, 6.455, 2.221], ["Mo", 3.342, 15.621, 2.439], ["Mo", 1.114, 9.139, 2.681], ["Mo", 3.342, 2.65, 2.882], ["Mo", 1.114, 11.817, 3.124], ["Mo", 3.342, 5.344, 3.341], ["Mo", 1.114, 14.508, 3.56], ["Mo", 3.342, 8.031, 3.801], ["Mo", 1.114, 1.532, 3.993], ["Mo", 3.342, 10.71, 4.259], ["Mo", 1.114, 4.24, 4.446], ["Mo", 3.342, 13.394, 4.692], ["Mo", 1.114, 6.934, 4.928], ["Mo", 3.342, 0.42, 5.117], ["Mo", 1.114, 9.598, 5.389], ["Mo", 3.342, 3.116, 5.557], ["Mo", 1.114, 12.291, 5.818], ["Mo", 3.342, 5.836, 6.043], ["Mo", 1.114, 14.99, 6.238], ["Mo", 3.342, 8.504, 6.53], ["Mo", 1.114, 1.993, 6.668], ["Mo", 3.342, 11.163, 6.957], ["Mo", 1.114, 4.704, 7.095], ["Mo", 3.342, 13.891, 7.37], ["Mo", 1.114, 7.415, 7.667], ["Mo", 3.342, 0.898, 7.798], ["Mo", 1.114, 10.069, 8.088], ["Mo", 3.342, 3.566, 8.205], ["Mo", 1.114, 12.799, 8.472], ["Mo", 3.342, 6.336, 8.771], ["Mo", 1.114, 15.501, 8.948], ["Mo", 3.342, 8.96, 9.3], ["Mo", 1.114, 2.437, 9.348], ["Mo", 3.342, 11.677, 9.584], ["Mo", 1.114, 5.093, 9.597], ["Mo", 3.342, 14.445, 10.058], ["Mo", 3.342, 1.39, 10.551], ["Mo", 1.114, 8.011, 10.53], ["Mo", 1.114, 10.611, 10.734], ["Mo", 3.342, 4.06, 10.822], ["Mo", 1.114, 13.307, 11.078], ["Mo", 1.114, 0.37, 11.755], ["Mo", 1.114, 5.795, 11.914], ["Mo", 1.114, 3.042, 12.009], ["Mo", 3.342, 12.277, 12.106], ["Mo", 3.342, 9.653, 12.108], ["Mo", 3.342, 7.063, 12.614], ["Mo", 3.342, 14.901, 12.854], ["Mo", 3.342, 1.815, 13.36], ["Mo", 3.342, 4.44, 13.362], ["Mo", 1.114, 10.879, 13.458], ["Mo", 1.114, 13.632, 13.553], ["Mo", 1.114, 8.208, 13.712], ["Mo", 1.114, 5.47, 14.389], ["Mo", 3.342, 11.897, 14.646], ["Mo", 1.114, 2.774, 14.734], ["Mo", 1.114, 0.173, 14.937], ["Mo", 3.342, 9.228, 14.916], ["Mo", 3.342, 6.607, 15.409], ["Mo", 1.114, 12.93, 15.871], ["Mo", 3.342, 3.84, 15.883], ["Mo", 1.114, 10.274, 16.12], ["Mo", 3.342, 1.122, 16.168], ["Mo", 1.114, 7.664, 16.519], ["Mo", 3.342, 14.173, 16.696], ["Mo", 1.114, 4.962, 16.996], ["Mo", 3.342, 11.404, 17.263], ["Mo", 1.114, 2.231, 17.379], ["Mo", 3.342, 8.736, 17.67], ["Mo", 1.114, 15.252, 17.8], ["Mo", 3.342, 6.054, 18.097], ["Mo", 1.114, 12.541, 18.373], ["Mo", 3.342, 3.326, 18.511], ["Mo", 1.114, 9.831, 18.799], ["Mo", 3.342, 0.667, 18.938], ["Mo", 1.114, 7.153, 19.23], ["Mo", 3.342, 13.673, 19.424], ["Mo", 1.114, 4.454, 19.649], ["Mo", 3.342, 10.954, 19.911], ["Mo", 1.114, 1.761, 20.079], ["Mo", 3.342, 8.257, 20.35], ["Mo", 1.114, 14.771, 20.54], ["Mo", 3.342, 5.557, 20.775], ["Mo", 1.114, 12.077, 21.022], ["Mo", 3.342, 2.872, 21.209], ["Mo", 1.114, 9.37, 21.474], ["Mo", 3.342, 0.194, 21.667], ["Mo", 1.114, 6.67, 21.908], ["Mo", 3.342, 13.182, 22.127], ["Mo", 1.114, 3.98, 22.344], ["Mo", 3.342, 10.487, 22.585], ["Mo", 1.114, 1.302, 22.786], ["Mo", 3.342, 7.784, 23.029], ["Mo", 1.114, 14.293, 23.247], ["Mo", 3.342, 5.094, 23.467], ["Mo", 1.114, 11.597, 23.698], ["Mo", 3.342, 2.408, 23.915], ["Mo", 1.114, 8.903, 24.139], ["Mo", 3.342, 15.4, 24.352], ["Mo", 1.114, 6.213, 24.583], ["Mo", 3.342, 12.717, 24.805], ["Mo", 1.114, 3.524, 25.026]], "upper_crystal": {"fills_the_heights_above_A": 25.146, "vectors_A": [[4.4559, 0.0, 0.0], [0.0, 15.6749, 0.0], [-2.2279, 6.4916, 0.2239]], "atoms_A": [["Mo", 3.342, 0.673, 18.989]]}}, "notes_on_the_results": {"doubts": ["In the transmission's longer slab r²SCAN leaves a force of 0.14 eV/Å on a relaxed atom."]}, "run_times": ["r²SCAN relaxation between two leads, in our DFT code (172 atoms): 24 s on one H200.", "r²SCAN transmission in our DFT code (244 atoms): 504 s on one H200.", "PBEsol transmission in our DFT code (244 atoms): 377 s on one H200.", "LAK transmission in our DFT code (244 atoms): 865 s on one H200."]}